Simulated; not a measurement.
{"formula": "Sc6Ge2BiSe3", "space_group": "C2/m", "property": "plasma frequency and Fermi velocity", "method": {"name": "r²SCAN", "program": "The DFT code and BoltzTraP2 26.3.1", "known_error": "In our tests on 28 metals, its plasma frequencies missed the measured ones by 13% in the median and were mostly too high, most of all in the magnets Fe and FeSn, at 1.7 and 2.6 times the measured."}, "notes": ["BoltzTraP2 interpolated the bands from 262 irreducible k-points. The sums over the Fermi surface are at 300 K, without spin–orbit coupling. The plasma frequency is Drude's, unscreened. All electrons are taken to have one mean free path λ, which isn't calculated. Correlations that make electrons heavier are left out."], "structure": {"cell": {"a": 17.244, "b": 3.94, "c": 7.95, "beta": 103.36}, "sites": [["Sc", "4i", 0.1716, 0, 0.5764], ["Sc", "4i", 0.1734, 0, 0.1038], ["Sc", "4i", 0.493, 0, 0.7326], ["Ge", "4i", 0.3325, 0, 0.664], ["Bi", "2a", 0, 0, 0], ["Se", "2c", 0, 0, 0.5], ["Se", "4i", 0.3356, 0, 0.1663]], "relaxed_in": "r²SCAN", "starting_structure": "a calculated one from the Alexandria database"}, "values": {"plasma_frequency_eV": 2.92, "rms_fermi_velocity_1e5_m_per_s": 5.59, "resistivity_times_mean_free_path_1e-16_ohm_m2": 33.2, "lowest_plasma_frequency_eV": 2.59, "highest_plasma_frequency_eV": 3.25, "resistivity_times_mean_free_path_along_best_axis_1e-16_ohm_m2": 27.6, "resistivity_times_mean_free_path_along_worst_axis_1e-16_ohm_m2": 42.4}, "ground_state": {"method": "r²SCAN", "program": "dft", "energy_above_hull_meV_per_atom": 35, "magnetic_order": "none"}, "notes_on_the_results": {"notes": ["The plasma frequency is 3.25 eV along b, 2.88 at 4° from the normal to the ab plane and 2.59 at 4° from a, with a root mean square of 2.92. On their own k-mesh, these sums have 0.23 states per eV and atom at the Fermi level.", "The resistivity times λ is 27.6 × 10⁻¹⁶ Ω m² along b, 32.9 at 5° from the normal to the ab plane and 42.4 at 5° from a, with a harmonic mean of 33.2."]}, "run_times": {"this_property": ["r²SCAN single point with band energies, 3 runs (12 atoms, 200 k-points): from 15 s (bands at 86 k-points) to 39 s (bands at 320 k-points) on 16 vCPUs (AMD EPYC), summing to 78 s.", "BoltzTraP2, band interpolation and Boltzmann transport, 2 runs (12 atoms, 5 bands): 3 s (86 irreducible k-points) and 3 s (262 irreducible k-points) on 4 vCPUs (AMD EPYC).", "Together these used 21 vCPU-minutes."]}}